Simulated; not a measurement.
{"series": "Ions by the loss of Et from MoOₙEt, in the gas", "what_changes": "the number of O ligands, n", "about": "These values are gathered from the members' own records, and the series may have further members that aren't given here. A pair of members is compared in the methods that have both. The methods disagree on it if two put it in opposite orders, each by more than any stated margin, and it's otherwise too close to tell if one is within that margin. Signs are counted likewise. A percentage is null where the mean size is within the margin. Agreement between methods doesn't show that they're right.", "quantities": [{"quantity": "the threshold at 0 K of dissociative attachment, with the electron on what is lost, in eV", "methods_and_checks": ["A threshold is the least energy that an electron has to bring for the parts at rest, with no barrier or resonance calculated, and a negative one means that the step gives out energy. Single points in PySCF, in a triple-zeta basis with diffuse functions (quadruple zeta for CCSD(T)), on ωB97X-D3(BJ) structures, with a shared spin–orbit shift and, unless the value is vertical, zero-point energy. A member may never have been made. Each ion has the lowest form that any start reached. Other isomers weren't searched for, and may lie lower. Thresholds of attachment aren't checked against measurements."], "members": [{"member": "e⁻ + MoEt → Mo + C2H5⁻", "ωB97M-V": 2.07, "PBE0-D3(BJ)": 2.21, "r²SCAN-D4": 2.18, "B2GP-PLYP-D3(BJ)": 2.26, "CCSD(T)": 2.08}, {"member": "e⁻ + Mo(O)Et → MoO + C2H5⁻", "ωB97M-V": 2.95, "PBE0-D3(BJ)": 3.02, "r²SCAN-D4": 3.0, "B2GP-PLYP-D3(BJ)": 3.08, "CCSD(T)": 2.96}, {"member": "e⁻ + MoO2Et → MoO2 + C2H5⁻", "note": "MoO2Et has 1 further Mo–H contact at a bonding distance (2.01 Å).", "ωB97M-V": 3.34, "PBE0-D3(BJ)": 3.46, "r²SCAN-D4": 3.44, "B2GP-PLYP-D3(BJ)": 3.47, "CCSD(T)": 3.38}], "agreement": {"margin": 0.05, "all methods": {"on_each_member's_sign": {"agree": 3, "disagree": 0}, "on_each_pair's_order": {"agree": 3, "disagree": 0}}, "PBE0-D3(BJ) against ωB97M-V": {"on_each_member's_sign": {"agree": 3, "disagree": 0}, "on_each_pair's_order": {"agree": 3, "disagree": 0}, "mean_difference": 0.11, "mean_absolute_difference_as_percent_of_the_mean_size": 3.9, "mean_absolute_difference_in_changes_between_members_as_percent_of_their_mean_size": 5.5}, "r²SCAN-D4 against ωB97M-V": {"on_each_member's_sign": {"agree": 3, "disagree": 0}, "on_each_pair's_order": {"agree": 3, "disagree": 0}, "mean_difference": 0.0867, "mean_absolute_difference_as_percent_of_the_mean_size": 3.1, "mean_absolute_difference_in_changes_between_members_as_percent_of_their_mean_size": 4.7}, "B2GP-PLYP-D3(BJ) against ωB97M-V": {"on_each_member's_sign": {"agree": 3, "disagree": 0}, "on_each_pair's_order": {"agree": 3, "disagree": 0}, "mean_difference": 0.15, "mean_absolute_difference_as_percent_of_the_mean_size": 5.4, "mean_absolute_difference_in_changes_between_members_as_percent_of_their_mean_size": 4.7}, "CCSD(T) against ωB97M-V": {"on_each_member's_sign": {"agree": 3, "disagree": 0}, "on_each_pair's_order": {"agree": 3, "disagree": 0}, "mean_difference": 0.02, "mean_absolute_difference_as_percent_of_the_mean_size": 0.7, "mean_absolute_difference_in_changes_between_members_as_percent_of_their_mean_size": 2.4}}}, {"quantity": "the threshold at 0 K of dissociative ionisation, in eV", "methods_and_checks": ["A threshold is the least energy that an electron has to bring for the parts at rest, with no barrier or resonance calculated, and a negative one means that the step gives out energy. Single points in PySCF, in a triple-zeta basis with diffuse functions (quadruple zeta for CCSD(T)), on ωB97X-D3(BJ) structures, with a shared spin–orbit shift and, unless the value is vertical, zero-point energy. A member may never have been made. Each ion has the lowest form that any start reached. Other isomers weren't searched for, and may lie lower. The check that follows covers only the members that are marked as within it. On 16 measured thresholds of dissociative ionisation (of halomethanes, three hydrides and three carbonyls), ωB97M-V is off by a mean of 0.25 eV (2.1%), which passes the limit of 3% that was set beforehand, as do its trends."], "members": [{"member": "e⁻ + MoEt → Mo⁺ + C2H5 + 2 e⁻", "ωB97M-V": 8.74, "PBE0-D3(BJ)": 9.01, "r²SCAN-D4": 9.21, "B2GP-PLYP-D3(BJ)": 8.89, "CCSD(T)": 8.94}, {"member": "e⁻ + Mo(O)Et → MoO⁺ + C2H5 + 2 e⁻", "note": "The methods disagree on the spin of MoO⁺: the doublet is lower in ωB97M-V, by up to 0.10 eV. The relaxed MoO⁺ is taken as the quartet in every method.", "ωB97M-V": 10.24, "PBE0-D3(BJ)": 10.27, "r²SCAN-D4": 10.24, "B2GP-PLYP-D3(BJ)": 10.13, "CCSD(T)": 10.15}, {"member": "e⁻ + MoO2Et → MoO2⁺ + C2H5 + 2 e⁻", "note": "MoO2Et has 1 further Mo–H contact at a bonding distance (2.01 Å). In the reference determinant of B2GP-PLYP-D3(BJ), MoO2⁺ is a mixture of spins (⟨S²⟩ is 0.91, against 0.75 for a pure doublet), which makes B2GP-PLYP-D3(BJ) less sure.", "ωB97M-V": 11.73, "PBE0-D3(BJ)": 11.75, "r²SCAN-D4": 11.65, "B2GP-PLYP-D3(BJ)": 11.73, "CCSD(T)": 11.62}], "agreement": {"margin": 0.05, "all methods": {"on_each_member's_sign": {"agree": 3, "disagree": 0}, "on_each_pair's_order": {"agree": 3, "disagree": 0}}, "PBE0-D3(BJ) against ωB97M-V": {"on_each_member's_sign": {"agree": 3, "disagree": 0}, "on_each_pair's_order": {"agree": 3, "disagree": 0}, "mean_difference": 0.107, "mean_absolute_difference_as_percent_of_the_mean_size": 1.0, "mean_absolute_difference_in_changes_between_members_as_percent_of_their_mean_size": 8.4}, "r²SCAN-D4 against ωB97M-V": {"on_each_member's_sign": {"agree": 3, "disagree": 0}, "on_each_pair's_order": {"agree": 3, "disagree": 0}, "mean_difference": 0.13, "mean_absolute_difference_as_percent_of_the_mean_size": 1.8, "mean_absolute_difference_in_changes_between_members_as_percent_of_their_mean_size": 18.4}, "B2GP-PLYP-D3(BJ) against ωB97M-V": {"on_each_member's_sign": {"agree": 3, "disagree": 0}, "on_each_pair's_order": {"agree": 3, "disagree": 0}, "mean_difference": 0.0133, "mean_absolute_difference_as_percent_of_the_mean_size": 0.8, "mean_absolute_difference_in_changes_between_members_as_percent_of_their_mean_size": 8.7}, "CCSD(T) against ωB97M-V": {"on_each_member's_sign": {"agree": 3, "disagree": 0}, "on_each_pair's_order": {"agree": 3, "disagree": 0}, "mean_difference": 0.0, "mean_absolute_difference_as_percent_of_the_mean_size": 1.3, "mean_absolute_difference_in_changes_between_members_as_percent_of_their_mean_size": 10.4}}}, {"quantity": "the threshold at 0 K of dissociative attachment, with the electron on what remains, in eV", "methods_and_checks": ["A threshold is the least energy that an electron has to bring for the parts at rest, with no barrier or resonance calculated, and a negative one means that the step gives out energy. Single points in PySCF, in a triple-zeta basis with diffuse functions (quadruple zeta for CCSD(T)), on ωB97X-D3(BJ) structures, with a shared spin–orbit shift and, unless the value is vertical, zero-point energy. A member may never have been made. Each ion has the lowest form that any start reached. Other isomers weren't searched for, and may lie lower. Thresholds of attachment aren't checked against measurements."], "members": [{"member": "e⁻ + MoEt → Mo⁻ + C2H5", "ωB97M-V": 1.21, "PBE0-D3(BJ)": 1.47, "r²SCAN-D4": 1.41, "B2GP-PLYP-D3(BJ)": 1.35, "CCSD(T)": 1.15}, {"member": "e⁻ + Mo(O)Et → MoO⁻ + C2H5", "note": "The methods disagree on the spin of MoO⁻: the sextet is lower in PBE0-D3(BJ) and r²SCAN-D4, by up to 0.23 eV. The relaxed MoO⁻ is taken as the quartet in every method.", "ωB97M-V": 1.52, "PBE0-D3(BJ)": 1.71, "r²SCAN-D4": 1.68, "B2GP-PLYP-D3(BJ)": 1.69, "CCSD(T)": 1.5}, {"member": "e⁻ + MoO2Et → MoO2⁻ + C2H5", "note": "MoO2Et has 1 further Mo–H contact at a bonding distance (2.01 Å).", "ωB97M-V": 1.01, "PBE0-D3(BJ)": 1.01, "r²SCAN-D4": 1.03, "B2GP-PLYP-D3(BJ)": 1.26, "CCSD(T)": 1.09}], "agreement": {"margin": 0.05, "all methods": {"on_each_member's_sign": {"agree": 3, "disagree": 0}, "on_each_pair's_order": {"agree": 3, "disagree": 0}}, "PBE0-D3(BJ) against ωB97M-V": {"on_each_member's_sign": {"agree": 3, "disagree": 0}, "on_each_pair's_order": {"agree": 3, "disagree": 0}, "mean_difference": 0.15, "mean_absolute_difference_as_percent_of_the_mean_size": 12.0, "mean_absolute_difference_in_changes_between_members_as_percent_of_their_mean_size": 51.0}, "r²SCAN-D4 against ωB97M-V": {"on_each_member's_sign": {"agree": 3, "disagree": 0}, "on_each_pair's_order": {"agree": 3, "disagree": 0}, "mean_difference": 0.127, "mean_absolute_difference_as_percent_of_the_mean_size": 10.2, "mean_absolute_difference_in_changes_between_members_as_percent_of_their_mean_size": 35.3}, "B2GP-PLYP-D3(BJ) against ωB97M-V": {"on_each_member's_sign": {"agree": 3, "disagree": 0}, "on_each_pair's_order": {"agree": 3, "disagree": 0}, "mean_difference": 0.187, "mean_absolute_difference_as_percent_of_the_mean_size": 15.0, "mean_absolute_difference_in_changes_between_members_as_percent_of_their_mean_size": 21.6}, "CCSD(T) against ωB97M-V": {"on_each_member's_sign": {"agree": 3, "disagree": 0}, "on_each_pair's_order": {"agree": 3, "disagree": 0}, "mean_difference": 0.0, "mean_absolute_difference_as_percent_of_the_mean_size": 4.3, "mean_absolute_difference_in_changes_between_members_as_percent_of_their_mean_size": 27.5}}}]}